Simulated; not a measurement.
{"formula": "C14H12CdN4OS2", "space_group": "C2/c", "property": "electric field gradients and quadrupole couplings", "method": {"name": "r²SCAN+rVV10", "program": "dft", "known_error": "In our tests on 74 crystals, 83 quadrupole couplings of various elements lay typically 10% from the measured ones, and within 25% four times in five, though small ones can be far off."}, "notes": ["The gradients are for atoms at rest. Vzz is the tensor's principal value of largest size. A coupling is the size of eQVzz/h, for the isotope's tabulated quadrupole moment Q (Stone, IAEA, INDC(NDS)-0833, 2021). A site's number counts its element's sites in the structure's order.", "Our tests had no ²H, and no ¹⁴N in a molecule. Where water or a CH₃, NH₃ or NH₄ group turns, a measured coupling is an average, and can be far smaller.", "The remaining notes are on the crystal's structure and ground state.", "The gap in r²SCAN+rVV10 is typically 20 to 30% too narrow, by our tests."], "caution": "Some of these results are doubtful; see the notes after them.", "values": {"sites": {"Cd": {"Vzz_1e21_V_per_m2": 8.88, "asymmetry": 0.4}, "C1": {"Vzz_1e21_V_per_m2": 2.47, "asymmetry": 0.13}, "C2": {"Vzz_1e21_V_per_m2": -3.44, "asymmetry": 0.66}, "C3": {"Vzz_1e21_V_per_m2": -3.18, "asymmetry": 0.0}, "C4": {"Vzz_1e21_V_per_m2": 2.18, "asymmetry": 0.21}, "C5": {"Vzz_1e21_V_per_m2": 2.32, "asymmetry": 0.11}, "C6": {"Vzz_1e21_V_per_m2": -2.78, "asymmetry": 0.27}, "C7": {"Vzz_1e21_V_per_m2": 2.59, "asymmetry": 0.12}, "O": {"Vzz_1e21_V_per_m2": 18.0, "asymmetry": 0.92, "isotope": "17O", "quadrupole_coupling_size_MHz": 11.1, "highest_NQR_line_MHz": 2.98}, "N1": {"Vzz_1e21_V_per_m2": -3.61, "asymmetry": 0.32, "Vzz_axis": "towards a neighbouring C", "isotope": "14N", "quadrupole_coupling_size_MHz": 1.78, "highest_NQR_line_MHz": 1.48}, "N2": {"Vzz_1e21_V_per_m2": -6.52, "asymmetry": 0.36, "Vzz_axis": "at 72° to the line to its nearest atom, an H", "isotope": "14N", "quadrupole_coupling_size_MHz": 3.22, "highest_NQR_line_MHz": 2.71}, "H1": {"Vzz_1e21_V_per_m2": 3.5, "asymmetry": 0.12, "isotope": "2H", "quadrupole_coupling_size_MHz": 0.242, "highest_NQR_line_MHz": 0.189}, "H2": {"Vzz_1e21_V_per_m2": 2.83, "asymmetry": 0.07, "isotope": "2H", "quadrupole_coupling_size_MHz": 0.195, "highest_NQR_line_MHz": 0.15}, "H3": {"Vzz_1e21_V_per_m2": 2.86, "asymmetry": 0.08, "isotope": "2H", "quadrupole_coupling_size_MHz": 0.197, "highest_NQR_line_MHz": 0.152}, "H4": {"Vzz_1e21_V_per_m2": 3.23, "asymmetry": 0.13, "isotope": "2H", "quadrupole_coupling_size_MHz": 0.223, "highest_NQR_line_MHz": 0.175}, "H5": {"Vzz_1e21_V_per_m2": 2.85, "asymmetry": 0.08, "isotope": "2H", "quadrupole_coupling_size_MHz": 0.197, "highest_NQR_line_MHz": 0.151}, "H6": {"Vzz_1e21_V_per_m2": 2.86, "asymmetry": 0.06, "isotope": "2H", "quadrupole_coupling_size_MHz": 0.198, "highest_NQR_line_MHz": 0.152}, "S": {"Vzz_1e21_V_per_m2": 21.7, "asymmetry": 0.22, "isotope": "33S", "quadrupole_coupling_size_MHz": 36.4, "highest_NQR_line_MHz": 18.4}}}, "structure": {"cell": {"a": 9.447, "b": 7.856, "c": 20.159, "beta": 92.8}, "sites": [["Cd", "4a", 0, 0, 0], ["C", "8f", 0.0629, 0.4491, 0.329], ["C", "8f", 0.1021, 0.3212, 0.2858], ["C", "8f", 0.1467, 0.386, 0.5391], ["C", "8f", 0.1527, 0.1314, 0.6829], ["C", "8f", 0.1665, 0.4633, 0.8663], ["C", "8f", 0.1906, 0, 0.1409], ["C", "8f", 0.2438, 0.2782, 0.2806], ["O", "4e", 0, 0.2276, 0.25], ["N", "8f", 0.0685, 0.2758, 0.5235], ["N", "8f", 0.0847, 0.094, 0.1047], ["H", "8f", 0.0059, 0.1023, 0.3704], ["H", "8f", 0.0482, 0.4798, 0.1665], ["H", "8f", 0.0415, 0.1614, 0.6878], ["H", "8f", 0.1177, 0.2146, 0.0943], ["H", "8f", 0.1357, 0.3664, 0.901], ["H", "8f", 0.2277, 0.3237, 0.7524], ["S", "8f", 0.2506, 0.4563, 0.0624]], "relaxed_in": "r²SCAN+rVV10", "starting_structure": "a measured one from the Crystallography Open Database"}, "ground_state": {"method": "r²SCAN+rVV10", "program": "dft", "energy_above_hull_meV_per_atom": 228, "magnetic_order": "none"}, "notes_on_the_results": {"notes": ["By Löwdin's projections, N1's p orbital along the axis of Vzz holds 1.47 electrons, and the two across it 1.24 each on average; N2's p orbital along the axis of Vzz holds 1.69 electrons, and the two across it 1.28 each on average. These counts move charge from anions to cations, so they compare only between sites with like neighbours, and to about 0.03 electron. In our tests such counts followed large changes of a gradient, but not always those of about 10%.", "Where the asymmetry is near 1, Vzz's sign and axis say little.", "The remaining notes are on the crystal's structure and ground state.", "Its volume ends 5% smaller than in the measured structure from which it began."]}, "run_times": {"this_property": ["r²SCAN+rVV10 single point with electric field gradients (68 atoms, 50 k-points): 22 s on 16 vCPUs (AMD EPYC).", "r²SCAN+rVV10 single point (68 atoms, 50 k-points): 47 s on 16 vCPUs (AMD EPYC).", "Together these used 18 vCPU-minutes."]}}